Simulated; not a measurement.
{"formula": "Ba2LaSbO6", "space_group": "C2/m", "property": "relaxed structure and formation energy", "method": {"name": "r²SCAN", "program": "dft", "known_error": "On oxides and halides in our tests, it missed measured formation enthalpies by 0.07 eV per atom and volumes by 1% on average. Its competing phases and elements may have used any of our builds. Put on one zero, their energies agreed within 0.13 meV per atom in nine of ten, but about one magnetic run in fifty ended in another state."}, "notes": ["The values with spin–orbit coupling rest on a further run, with no atom moved. All the others leave it out.", "The hull is built from a list of measured and predicted phases of these elements, in the same method. Most of those were relaxed by a learned potential and then loosely by DFT, which in a few left the potential's cell as it was.", "A label such as O1 counts that element's sites, in the structure's order.", "The formation energy is relative to bcc Ba, double hcp La, rhombohedral Sb and O₂ molecules.", "The gap in r²SCAN is typically 20 to 30% too narrow, by our tests."], "values": {"formation_energy_eV_per_atom": -2.863, "energy_above_hull_meV_per_atom": 0, "cohesive_energy_eV_per_atom": 5.62, "band_gap_eV": 4.79, "gap_is_direct": false, "least_direct_gap_eV": 4.82, "density_g_per_cm3": 6.49, "volume_Å3_per_atom": 16.16, "magnetic_order": "none", "formation_energy_with_spin_orbit_eV_per_atom": -2.859, "band_gap_with_spin_orbit_eV": 4.8, "least_direct_gap_with_spin_orbit_eV": 4.83, "dimensions_of_bonding": 3, "is_polar": false, "nearest_neighbours_Å": {"Sb–O": 2.0, "La–O": 2.36, "Ba–O": 2.75}, "neighbours": {"Ba": "11 O at 2.75 to 3.30 Å [1 more O at 3.41 Å]", "La": "6 O (4 at 2.36 and 2 at 2.37 Å) [LaO₆ octahedron]", "Sb": "6 O at 2.00 Å [SbO₆ octahedron]", "O1": "1 Sb at 2.00 Å, 1 La at 2.37 Å and 3 Ba (1 at 2.75 and 2 at 3.08 Å)", "O2": "1 Sb at 2.00 Å, 1 La at 2.36 Å and 4 Ba (2 at 2.85 to 2.88 and 2 at 3.23 to 3.30 Å)"}, "shortest_distances_of_other_pairs_Å": {"Ba–Sb": 3.72, "Ba–La": 3.74}, "lowest_mixture_of_other_formulas": [{"formula": "Ba5Sb2O10", "space_group": "Cmc2_1", "share_of_atoms": 0.68, "formation_energy_eV_per_atom": -2.533, "structure_is_by_analogy": true}, {"formula": "La3SbO7", "space_group": "Cmcm", "share_of_atoms": 0.22, "formation_energy_eV_per_atom": -3.158, "structure_is_from": "the Materials Project"}, {"formula": "La2O3", "space_group": "P-3m1", "share_of_atoms": 0.1, "formation_energy_eV_per_atom": -3.683, "structure_is_from": "the Materials Project"}], "energy_above_that_mixture_meV_per_atom": -78}, "structure": {"cell": {"a": 10.554, "b": 6.095, "c": 6.152, "beta": 125.24}, "sites": [["Ba", "4i", 0.2481, 0, 0.7441], ["La", "2a", 0, 0, 0], ["Sb", "2d", 0, 0.5, 0.5], ["O", "4i", 0.2721, 0, 0.2139], ["O", "8j", 0.0312, 0.2689, 0.3045]], "relaxed_in": "r²SCAN", "before_relaxation": {"source": "a calculated one from the Materials Project", "space_group": "P2_1/c", "cell": {"a": 6.173, "b": 6.182, "c": 10.698, "beta": 125.13}, "sites": [["Ba", "4e", 0.2505, 0.0052, 0.7494], ["La", "2a", 0, 0, 0], ["Sb", "2d", 0.5, 0, 0.5], ["O", "4e", 0.253, 0.7161, 0.9984], ["O", "4e", 0.2672, 0.0079, 0.2692], ["O", "4e", 0.2883, 0.2448, 0.5049]]}}, "notes_on_the_results": {"notes": ["DFT reaches this structure both by itself and after a learned potential has taken the relaxation's first steps. No distortion of lower symmetry was looked for, except any that an order of spins or orbitals brings, so the crystal may be unstable against one.", "The crystal's relaxation began in space group P2_1/c with 20 atoms in the primitive cell, and ended within 0.03 Å of the higher symmetry of space group C2/m.", "Through its 11 O, Ba shares faces with 4 Ba, 3 La and 3 Sb, edges with 2 Ba, 1 La and 1 Sb, and corners with 10 Ba. Through its 6 O, La shares faces with 6 Ba, edges with 2 Ba, and corners with 6 Sb. Through its 6 O, Sb shares faces with 6 Ba, edges with 2 Ba, and corners with 6 La.", "Another structure of this formula, one from the Materials Project in space group R-3, is level with the crystal, and has nearly the same volume.", "No moments survive from a start with parallel spins.", "The band gap is indirect, from the zone-boundary point k = (0.5, 0.5, −0.5) to the zone-boundary point k = (1, 0, 0). The least direct gap lies at the zone-boundary point k = (1, 0, 0). Here k is in the reciprocal axes of the conventional cell."]}, "run_times": {"relaxation_and_ground_state": ["The learned potential PET-MAD, first guess at the structure, which DFT may not use (20 atoms): 16 s on 4 vCPUs (AMD EPYC).", "r²SCAN single point, 5 runs: from 5 s (10 atoms, 48 k-points) to 20 s (20 atoms, 36 k-points, spin-polarised) on 4 vCPUs (AMD EPYC), summing to 65 s.", "r²SCAN relaxation, 3 runs (20 atoms): from 10 s (24 k-points, 7 steps) to 14 s (36 k-points, 7 steps) on 16 vCPUs (AMD EPYC), summing to 36 s.", "r²SCAN relaxation (10 atoms, 60 k-points, 2 steps): 10 s on 4 vCPUs (AMD EPYC).", "r²SCAN single point with band energies (10 atoms, 60 k-points, bands at 134 k-points): 8 s on 16 vCPUs (AMD EPYC).", "r²SCAN single point with band energies (10 atoms, 60 k-points, bands at 40 k-points): 12 s on 4 vCPUs (AMD EPYC).", "r²SCAN+SOC single point with band energies (10 atoms, 48 k-points, bands at 9 k-points): 7 s on 16 vCPUs (AMD EPYC).", "Together these used 20 vCPU-minutes."]}}